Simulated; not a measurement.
{"material": "NbPt₂ on Si(111)", "family": "metallic compounds on silicon and germanium", "design": {"semiconductor": "Si", "face": "(111)", "contact": "NbPt2"}, "name": "NbPt₂ on Si(111)", "semiconductor": "Si", "semiconductor_face": "(111)", "contact": "NbPt2", "contact_structure": "relaxed from COD 1523673", "contact_space_group": "Immm", "spin": "none, so any magnetic order is left out", "terminating_element": null, "segregated_element": null, "method": "Periodic cells of alternating semiconductor and contact, each with two interfaces and its own orientation of the contact, which takes the strain. The learned potential PET-MAD chose each cell's endings and arrangement. Our DFT code then relaxed all but the semiconductor's middle in r²SCAN (PAW, 480 eV). A barrier joins r²SCAN's Fermi level to the bulk's HSE06 band edges through the electrostatic potential in that middle, with spin–orbit coupling in the valence edge. It and the interface energy are means of the cell's two interfaces. The interface energy is against the bulk semiconductor and the strained contact, whose strain energy is the learned potential's, at the chemical potentials given, which are in the middle of any range that is left free, and against the pure element for any added atoms. That with no reservoir has each cell at the potentials that favour it least, of those that the two crystals allow. A relaxation has settled once its forces are under 0.12 eV/Å and the next step promises under 0.03 eV, or once they are under 0.35 eV/Å and two steps have gained under 0.03 eV.", "check_against_measurements": {"summary": "This method failed its comparison with measurements on such contacts. Against published barriers of 12 compound contacts on Si and Ge, half of them sputtered nitrides and most with one reading, it was 0.30 eV off (root mean square). The difference between two contacts was 0.36 eV off, which is worse than the 0.26 eV of predicting none, and had the right sign in only 7 of 18 pairs that differ by 0.2 eV or more. Three of the nitrides, including the worst miss, had an amorphous layer at the interface, which the calculation lacks, but it fails without them too. SiGe and interface energies are unchecked. So these values are this method's, and aren't known to be a real contact's.", "properties": {}}, "notes": ["every interface is clean and at 0 K; the search lets the outer 3 to 4 Å of each crystal mix, which for a reactive metal can take up most or all of the contact, as that may be only 11 Å thick", "the search is short and can miss the lowest arrangement, and the barriers have no image lowering or band bending", "the k-mesh is shifted to leave out the zone's centre, so states at a band's very edge aren't sampled; a negative barrier means that the Fermi level lies in the band, and its size is rough", "VASP supplied the band edges' small steps from the k-mesh to the true extrema, and the spin–orbit shift"], "caution": "Some of these results are doubtful; see the notes after them.", "electron_barrier_eV": 0.74, "hole_barrier_eV": 0.38, "hse06_band_gap_eV": 1.12, "interface_energy_J_per_m2": -0.2, "interface_energy_with_no_reservoir_J_per_m2": 0.51, "values_are": "means over the cells", "cells_without_a_result": 0, "barrier_standard_error_eV": 0.07, "barrier_standard_error_is": "from the 0.14 eV by which such a contact's cells usually scatter", "chemical_potentials_against_the_elements_eV": {"Si": 0.0, "Nb": -1.16, "Pt": -0.58}, "cells": [{"contact_face": "(112)", "contact_strains_percent": [5.7, 3.1], "area_angstrom2": 51.3, "formula": "Nb12Pt31Si61", "electron_barrier_eV": 0.76, "hole_barrier_eV": 0.36, "interface_energy_J_per_m2": -0.21, "rough_electron_barriers_at_the_semiconductors_upper_and_lower_faces_from_the_field_in_its_middle_eV": [0.68, 0.84], "depth_of_the_deepest_atom_whose_bonding_differs_from_the_bulks_angstrom": 3.9, "k_mesh": [4, 4, 1], "largest_force_eV_per_angstrom": 0.119, "relaxation_settled": true, "thickest_mixed_layer_angstrom": 3.0, "contact_atoms": 43, "contact_atoms_over_3.6_angstrom_from_the_semiconductors": 16, "structure_from_the_learned_potential": {"lattice_angstrom": [[0.0, 6.662, 0.0], [-7.693, 0.0, 0.0], [0.53, 2.999, 36.595]], "species": ["Nb", "Nb", "Pt", "Pt", "Pt", "Pt", "Nb", "Nb", "Si", "Pt", "Pt", "Pt", "Si", "Si", "Pt", "Si", "Si", "Pt", "Pt", "Si", "Si", "Si", "Si", "Si", "Si", "Si", "Si", "Si", "Si", "Si", "Si", "Si", "Si", "Si", "Si", "Si", "Si", "Si", "Si", "Si", "Si", "Si", "Si", "Si", "Si", "Si", "Si", "Si", "Si", "Si", "Si", "Si", "Si", "Si", "Si", "Si", "Si", "Si", "Si", "Si", "Si", "Si", "Si", "Si", "Si", "Si", "Si", "Si", "Si", "Pt", "Si", "Pt", "Si", "Pt", "Pt", "Si", "Pt", "Si", "Si", "Si", "Nb", "Nb", "Pt", "Pt", "Pt", "Pt", "Nb", "Nb", "Pt", "Pt", "Pt", "Pt", "Nb", "Nb", "Pt", "Pt", "Pt", "Pt", "Nb", "Nb", "Pt", "Pt", "Pt", "Pt"], "cartesian_positions_angstrom": [[-3.799, 1.196, -15.956], [-7.501, 4.611, -15.838], [-4.861, 5.306, -15.204], [-1.162, 1.88, -15.091], [-6.03, 2.369, -14.649], [-1.98, 5.696, -14.263], [-3.544, 3.295, -14.038], [-7.235, 0.171, -13.616], [-0.75, 3.706, -13.545], [-4.152, 0.49, -13.34], [-6.255, 4.41, -12.9], [-1.835, 2.051, -12.217], [-5.531, 1.986, -12.245], [-2.362, 5.874, -11.843], [-3.985, 3.724, -11.311], [-5.232, 5.806, -11.2], [-7.56, 1.321, -11.137], [-7.637, 5.607, -10.704], [-3.758, 0.769, -10.598], [-1.697, 3.72, -10.516], [-6.421, 3.424, -10.406], [-7.68, 6.575, -8.421], [-3.83, 0.077, -8.339], [-1.894, 3.336, -8.197], [-5.785, 3.308, -8.156], [-1.881, 1.081, -7.506], [-3.839, 4.492, -7.505], [-5.786, 1.057, -7.483], [-7.689, 4.451, -7.398], [-5.77, 1.11, -5.104], [0.0, 4.442, -5.104], [-1.923, 1.11, -5.104], [-3.846, 4.442, -5.104], [-3.846, 2.221, -4.318], [-5.77, 5.552, -4.318], [0.0, 2.221, -4.318], [-1.923, 5.552, -4.318], [-3.846, 2.221, -1.963], [-5.77, 5.552, -1.963], [0.0, 2.221, -1.963], [-1.923, 5.552, -1.963], [-1.923, 3.331, -1.178], [-3.846, 6.662, -1.178], [-5.77, 3.331, -1.178], [0.0, 6.662, -1.178], [-1.923, 3.331, 1.178], [-3.846, 6.662, 1.178], [-5.77, 3.331, 1.178], [0.0, 6.662, 1.178], [0.0, 4.442, 1.963], [-1.923, 1.11, 1.963], [-3.846, 4.442, 1.963], [-5.77, 1.11, 1.963], [0.0, 4.442, 4.318], [-1.923, 1.11, 4.318], [-3.846, 4.442, 4.318], [-5.77, 1.11, 4.318], [-5.77, 5.552, 5.104], [0.0, 2.221, 5.104], [-1.923, 5.552, 5.104], [-3.846, 2.221, 5.104], [-1.93, 5.569, 7.41], [-3.795, 2.204, 7.486], [-5.695, 5.588, 7.508], [-0.041, 2.234, 7.501], [-5.767, 3.325, 8.219], [-7.704, 6.616, 8.263], [-1.944, 3.396, 8.336], [-3.777, 0.011, 8.387], [-4.365, 1.955, 10.226], [-0.42, 5.606, 10.386], [-0.477, 1.52, 10.494], [-6.379, 3.233, 10.509], [-2.769, 6.427, 10.611], [-2.096, 3.776, 10.641], [-6.04, 0.764, 11.329], [-6.277, 5.139, 11.901], [-2.676, 1.755, 11.994], [-3.858, 5.352, 12.4], [-0.138, 2.257, 12.716], [-1.128, 6.167, 12.95], [-5.099, 2.835, 13.04], [-2.476, 3.659, 13.508], [-6.328, 0.469, 13.748], [-3.551, 0.664, 14.032], [-7.465, 4.079, 14.199], [-4.791, 4.88, 14.928], [-0.959, 1.46, 15.043], [-5.869, 2.307, 15.641], [-2.02, 5.526, 15.514], [-7.013, 6.117, 16.214], [-3.142, 2.818, 16.135], [-0.408, 3.551, 16.913], [-4.271, 0.199, 16.796], [-5.38, 4.258, 17.552], [-1.586, 0.865, 17.536], [-6.504, 1.481, 18.168], [-2.608, 4.853, 18.122], [-7.596, 5.533, 18.881], [-3.773, 2.215, 18.762], [-4.827, 6.272, 19.443], [-1.072, 2.865, 19.524], [-6.035, 3.464, 20.133], [-2.088, 0.221, 20.15]]}, "structure_relaxed_in_r2scan": {"lattice_angstrom": [[0.0, 6.662, 0.0], [-7.693, 0.0, 0.0], [0.488, 2.914, 36.547]], "species": ["Nb", "Nb", "Pt", "Pt", "Pt", "Pt", "Nb", "Nb", "Si", "Pt", "Pt", "Pt", "Si", "Si", "Pt", "Si", "Si", "Pt", "Pt", "Si", "Si", "Si", "Si", "Si", "Si", "Si", "Si", "Si", "Si", "Si", "Si", "Si", "Si", "Si", "Si", "Si", "Si", "Si", "Si", "Si", "Si", "Si", "Si", "Si", "Si", "Si", "Si", "Si", "Si", "Si", "Si", "Si", "Si", "Si", "Si", "Si", "Si", "Si", "Si", "Si", "Si", "Si", "Si", "Si", "Si", "Si", "Si", "Si", "Si", "Pt", "Si", "Pt", "Si", "Pt", "Pt", "Si", "Pt", "Si", "Si", "Si", "Nb", "Nb", "Pt", "Pt", "Pt", "Pt", "Nb", "Nb", "Pt", "Pt", "Pt", "Pt", "Nb", "Nb", "Pt", "Pt", "Pt", "Pt", "Nb", "Nb", "Pt", "Pt", "Pt", "Pt"], "cartesian_positions_angstrom": [[-3.812, 1.272, -15.886], [-7.532, 4.661, -15.87], [-4.858, 5.359, -15.233], [-1.193, 1.91, -15.088], [-6.076, 2.456, -14.728], [-1.992, 5.728, -14.283], [-3.566, 3.365, -14.038], [-7.224, 0.256, -13.635], [-0.78, 3.771, -13.538], [-4.241, 0.418, -13.254], [-6.259, 4.46, -12.95], [-1.867, 2.074, -12.234], [-5.638, 2.046, -12.392], [-2.028, 6.264, -11.959], [-4.103, 3.526, -11.249], [-5.14, 5.699, -11.181], [-7.572, 1.38, -11.117], [-7.569, 5.63, -10.738], [-3.696, 0.668, -10.545], [-1.768, 3.83, -10.547], [-6.432, 3.454, -10.353], [-7.674, 6.547, -8.431], [-3.838, 0.046, -8.291], [-1.888, 3.333, -8.224], [-5.766, 3.28, -8.11], [-1.864, 1.066, -7.522], [-3.826, 4.466, -7.485], [-5.803, 1.025, -7.474], [-7.688, 4.436, -7.402], [-5.77, 1.11, -5.104], [0.0, 4.442, -5.104], [-1.923, 1.11, -5.104], [-3.846, 4.442, -5.104], [-3.846, 2.221, -4.318], [-5.77, 5.552, -4.318], [0.0, 2.221, -4.318], [-1.923, 5.552, -4.318], [-3.846, 2.221, -1.963], [-5.77, 5.552, -1.963], [0.0, 2.221, -1.963], [-1.923, 5.552, -1.963], [-1.923, 3.331, -1.178], [-3.846, 6.662, -1.178], [-5.77, 3.331, -1.178], [0.0, 6.662, -1.178], [-1.923, 3.331, 1.178], [-3.846, 6.662, 1.178], [-5.77, 3.331, 1.178], [0.0, 6.662, 1.178], [0.0, 4.442, 1.963], [-1.923, 1.11, 1.963], [-3.846, 4.442, 1.963], [-5.77, 1.11, 1.963], [0.0, 4.442, 4.318], [-1.923, 1.11, 4.318], [-3.846, 4.442, 4.318], [-5.77, 1.11, 4.318], [-5.77, 5.552, 5.104], [0.0, 2.221, 5.104], [-1.923, 5.552, 5.104], [-3.846, 2.221, 5.104], [-1.936, 5.597, 7.406], [-3.771, 2.232, 7.468], [-5.667, 5.618, 7.507], [-0.033, 2.248, 7.512], [-5.742, 3.348, 8.177], [-7.69, 6.6, 8.261], [-1.93, 3.434, 8.331], [-3.759, 0.054, 8.414], [-4.327, 1.914, 10.205], [-0.426, 5.61, 10.404], [-0.409, 1.594, 10.474], [-6.296, 3.27, 10.472], [-2.683, 6.486, 10.639], [-2.108, 3.796, 10.648], [-6.026, 0.758, 11.31], [-6.249, 5.136, 11.902], [-2.565, 1.798, 12.014], [-3.826, 5.347, 12.368], [-0.037, 2.296, 12.694], [-1.083, 6.144, 13.027], [-5.035, 2.821, 13.001], [-2.467, 3.703, 13.517], [-6.287, 0.492, 13.725], [-3.54, 0.614, 13.972], [-7.453, 4.069, 14.209], [-4.796, 4.842, 14.93], [-0.924, 1.434, 14.986], [-5.851, 2.309, 15.609], [-2.069, 5.543, 15.54], [-7.03, 6.098, 16.179], [-3.132, 2.797, 16.111], [-0.437, 3.525, 16.877], [-4.284, 0.182, 16.745], [-5.41, 4.226, 17.514], [-1.604, 0.848, 17.491], [-6.537, 1.472, 18.131], [-2.651, 4.818, 18.128], [-7.625, 5.507, 18.856], [-3.798, 2.184, 18.73], [-4.848, 6.259, 19.364], [-1.108, 2.843, 19.476], [-6.092, 3.421, 20.096], [-2.106, 0.207, 20.11]]}}, {"contact_face": "(112)", "contact_strains_percent": [5.7, 3.1], "area_angstrom2": 51.3, "formula": "Nb12Pt32Si56", "electron_barrier_eV": 0.65, "hole_barrier_eV": 0.47, "interface_energy_J_per_m2": -0.14, "k_mesh": [4, 4, 1], "largest_force_eV_per_angstrom": 0.116, "relaxation_settled": true, "thickest_mixed_layer_angstrom": 1.9, "contact_atoms": 44, "contact_atoms_over_3.6_angstrom_from_the_semiconductors": 19, "structure_from_the_learned_potential": {"lattice_angstrom": [[0.0, 6.662, 0.0], [-7.693, 0.0, 0.0], [-1.27, -1.29, 35.427]], "species": ["Nb", "Nb", "Pt", "Pt", "Pt", "Pt", "Nb", "Nb", "Pt", "Pt", "Si", "Si", "Si", "Pt", "Pt", "Si", "Pt", "Pt", "Si", "Si", "Si", "Si", "Si", "Si", "Si", "Si", "Si", "Si", "Si", "Si", "Si", "Si", "Si", "Si", "Si", "Si", "Si", "Si", "Si", "Si", "Si", "Si", "Si", "Si", "Si", "Si", "Si", "Si", "Si", "Si", "Si", "Si", "Si", "Si", "Si", "Si", "Si", "Si", "Si", "Si", "Si", "Si", "Si", "Si", "Si", "Si", "Pt", "Pt", "Si", "Pt", "Pt", "Si", "Pt", "Si", "Si", "Pt", "Nb", "Nb", "Pt", "Pt", "Pt", "Pt", "Nb", "Nb", "Pt", "Pt", "Pt", "Pt", "Nb", "Nb", "Pt", "Pt", "Pt", "Pt", "Nb", "Nb", "Pt", "Pt", "Pt", "Pt"], "cartesian_positions_angstrom": [[-1.576, 0.662, -14.744], [-5.424, 4.0, -14.721], [-4.264, 6.642, -13.934], [-0.413, 3.337, -13.84], [-3.212, 2.691, -13.578], [-7.088, 6.017, -13.359], [-2.089, 5.258, -12.82], [-5.9, 2.028, -12.752], [-1.207, 1.181, -12.104], [-4.705, 4.493, -12.081], [-5.84, 6.531, -11.342], [-0.704, 3.38, -11.283], [-3.239, 2.433, -11.245], [-3.61, 0.196, -10.846], [-0.188, 5.699, -10.601], [-6.18, 3.945, -10.369], [-2.647, 4.359, -10.12], [-6.986, 1.697, -10.04], [-3.772, 6.66, -8.468], [-0.034, 6.587, -8.333], [-1.872, 3.297, -8.17], [-5.798, 3.318, -8.156], [-5.738, 1.016, -7.551], [-3.816, 4.462, -7.514], [-1.922, 1.054, -7.474], [-7.689, 4.428, -7.386], [-5.77, 1.11, -5.104], [0.0, 4.442, -5.104], [-1.923, 1.11, -5.104], [-3.846, 4.442, -5.104], [-3.846, 2.221, -4.318], [-5.77, 5.552, -4.318], [0.0, 2.221, -4.318], [-1.923, 5.552, -4.318], [-3.846, 2.221, -1.963], [-5.77, 5.552, -1.963], [0.0, 2.221, -1.963], [-1.923, 5.552, -1.963], [-1.923, 3.331, -1.178], [-3.846, 6.662, -1.178], [-5.77, 3.331, -1.178], [0.0, 6.662, -1.178], [-1.923, 3.331, 1.178], [-3.846, 6.662, 1.178], [-5.77, 3.331, 1.178], [0.0, 6.662, 1.178], [0.0, 4.442, 1.963], [-1.923, 1.11, 1.963], [-3.846, 4.442, 1.963], [-5.77, 1.11, 1.963], [0.0, 4.442, 4.318], [-1.923, 1.11, 4.318], [-3.846, 4.442, 4.318], [-5.77, 1.11, 4.318], [-5.77, 5.552, 5.104], [0.0, 2.221, 5.104], [-1.923, 5.552, 5.104], [-3.846, 2.221, 5.104], [-3.888, 2.209, 7.442], [-1.925, 5.58, 7.48], [-0.043, 2.253, 7.49], [-5.733, 5.613, 7.481], [-5.787, 3.361, 8.198], [-7.682, 0.032, 8.26], [-2.017, 3.337, 8.28], [-3.807, 0.036, 8.391], [-5.516, 4.568, 10.23], [-1.632, 2.167, 10.544], [-3.162, 4.076, 10.471], [-0.205, 6.262, 10.573], [-3.578, 6.555, 10.758], [-7.625, 3.791, 11.204], [-5.881, 2.074, 11.527], [-5.905, 6.452, 11.869], [-3.479, 1.928, 12.141], [-1.763, 4.86, 12.34], [-0.8, 0.876, 12.923], [-4.593, 4.236, 12.926], [-7.327, 3.404, 13.588], [-3.464, 0.02, 13.632], [-2.408, 2.792, 14.187], [-6.325, 6.038, 14.168], [-5.154, 2.077, 14.749], [-1.271, 5.385, 14.968], [-7.858, 1.35, 15.498], [-4.032, 4.67, 15.525], [-6.784, 4.076, 16.219], [-2.909, 0.78, 16.194], [-5.648, 0.092, 16.761], [-1.824, 3.379, 16.863], [-0.679, 6.028, 17.52], [-4.575, 2.668, 17.418], [-7.334, 2.064, 18.144], [-3.453, 5.436, 18.099], [-6.178, 4.728, 18.806], [-2.352, 1.394, 18.823], [-1.21, 4.006, 19.47], [-5.11, 0.652, 19.356], [-0.143, 0.11, 20.146], [-3.968, 3.466, 20.025]]}, "structure_relaxed_in_r2scan": {"lattice_angstrom": [[0.0, 6.662, 0.0], [-7.693, 0.0, 0.0], [-1.176, -1.226, 35.354]], "species": ["Nb", "Nb", "Pt", "Pt", "Pt", "Pt", "Nb", "Nb", "Pt", "Pt", "Si", "Si", "Si", "Pt", "Pt", "Si", "Pt", "Pt", "Si", "Si", "Si", "Si", "Si", "Si", "Si", "Si", "Si", "Si", "Si", "Si", "Si", "Si", "Si", "Si", "Si", "Si", "Si", "Si", "Si", "Si", "Si", "Si", "Si", "Si", "Si", "Si", "Si", "Si", "Si", "Si", "Si", "Si", "Si", "Si", "Si", "Si", "Si", "Si", "Si", "Si", "Si", "Si", "Si", "Si", "Si", "Si", "Pt", "Pt", "Si", "Pt", "Pt", "Si", "Pt", "Si", "Si", "Pt", "Nb", "Nb", "Pt", "Pt", "Pt", "Pt", "Nb", "Nb", "Pt", "Pt", "Pt", "Pt", "Nb", "Nb", "Pt", "Pt", "Pt", "Pt", "Nb", "Nb", "Pt", "Pt", "Pt", "Pt"], "cartesian_positions_angstrom": [[-1.638, 0.627, -14.732], [-5.472, 3.956, -14.694], [-4.314, 6.62, -13.928], [-0.422, 3.35, -13.807], [-3.211, 2.658, -13.569], [-7.156, 6.028, -13.39], [-2.1, 5.258, -12.816], [-5.848, 2.01, -12.767], [-1.247, 1.168, -12.1], [-4.694, 4.46, -12.065], [-5.842, 6.471, -11.413], [-0.731, 3.386, -11.297], [-3.26, 2.442, -11.226], [-3.642, 0.196, -10.842], [-0.188, 5.713, -10.604], [-6.206, 3.935, -10.376], [-2.613, 4.345, -10.082], [-7.036, 1.711, -10.136], [-3.805, 6.697, -8.462], [-0.016, 6.61, -8.331], [-1.875, 3.292, -8.121], [-5.788, 3.311, -8.168], [-5.751, 1.026, -7.507], [-3.831, 4.477, -7.53], [-1.921, 1.047, -7.48], [-7.68, 4.446, -7.397], [-5.77, 1.11, -5.104], [0.0, 4.442, -5.104], [-1.923, 1.11, -5.104], [-3.846, 4.442, -5.104], [-3.846, 2.221, -4.318], [-5.77, 5.552, -4.318], [0.0, 2.221, -4.318], [-1.923, 5.552, -4.318], [-3.846, 2.221, -1.963], [-5.77, 5.552, -1.963], [0.0, 2.221, -1.963], [-1.923, 5.552, -1.963], [-1.923, 3.331, -1.178], [-3.846, 6.662, -1.178], [-5.77, 3.331, -1.178], [0.0, 6.662, -1.178], [-1.923, 3.331, 1.178], [-3.846, 6.662, 1.178], [-5.77, 3.331, 1.178], [0.0, 6.662, 1.178], [0.0, 4.442, 1.963], [-1.923, 1.11, 1.963], [-3.846, 4.442, 1.963], [-5.77, 1.11, 1.963], [0.0, 4.442, 4.318], [-1.923, 1.11, 4.318], [-3.846, 4.442, 4.318], [-5.77, 1.11, 4.318], [-5.77, 5.552, 5.104], [0.0, 2.221, 5.104], [-1.923, 5.552, 5.104], [-3.846, 2.221, 5.104], [-3.872, 2.192, 7.436], [-1.908, 5.573, 7.488], [-0.045, 2.236, 7.518], [-5.696, 5.599, 7.497], [-5.77, 3.308, 8.202], [-7.64, 0.002, 8.259], [-2.027, 3.336, 8.28], [-3.776, 0.034, 8.374], [-5.541, 4.582, 10.181], [-1.621, 2.147, 10.493], [-3.181, 4.053, 10.476], [-0.205, 6.251, 10.574], [-3.58, 6.518, 10.74], [-7.669, 3.787, 11.175], [-5.924, 2.107, 11.55], [-5.868, 6.485, 11.845], [-3.481, 1.938, 12.068], [-1.766, 4.905, 12.343], [-0.832, 0.868, 12.912], [-4.579, 4.263, 12.87], [-7.363, 3.423, 13.565], [-3.498, 0.066, 13.605], [-2.437, 2.775, 14.16], [-6.358, 6.03, 14.138], [-5.189, 2.138, 14.742], [-1.324, 5.415, 14.952], [-7.863, 1.366, 15.459], [-4.072, 4.686, 15.467], [-6.808, 4.098, 16.2], [-2.927, 0.799, 16.195], [-5.635, 0.12, 16.702], [-1.824, 3.424, 16.81], [-0.666, 6.083, 17.479], [-4.594, 2.721, 17.377], [-7.343, 2.09, 18.102], [-3.464, 5.431, 18.066], [-6.172, 4.769, 18.763], [-2.369, 1.44, 18.781], [-1.191, 4.046, 19.394], [-5.117, 0.692, 19.284], [-0.124, 0.169, 20.095], [-3.949, 3.494, 19.978]]}}, {"contact_face": "(001)", "contact_strains_percent": [6.0, -5.1], "area_angstrom2": 89.7, "formula": "Nb24Pt66Si128", "electron_barrier_eV": 0.8, "hole_barrier_eV": 0.32, "interface_energy_J_per_m2": -0.4, "rough_electron_barriers_at_the_semiconductors_upper_and_lower_faces_from_the_field_in_its_middle_eV": [0.88, 0.72], "k_mesh": [4, 2, 1], "largest_force_eV_per_angstrom": 0.07, "relaxation_settled": true, "thickest_mixed_layer_angstrom": 2.5, "contact_atoms": 90, "contact_atoms_over_3.6_angstrom_from_the_semiconductors": 43, "structure_from_the_learned_potential": {"lattice_angstrom": [[0.0, 6.662, 0.0], [-13.463, -3.331, 0.0], [5.285, 2.575, 43.858]], "species": ["Nb", "Nb", "Nb", "Nb", "Nb", "Nb", "Nb", "Nb", "Pt", "Pt", "Pt", "Pt", "Pt", "Pt", "Pt", "Pt", "Si", "Si", "Si", "Si", "Pt", "Si", "Pt", "Pt", "Pt", "Si", "Si", "Pt", "Si", "Pt", "Pt", "Pt", "Pt", "Si", "Si", "Si", "Si", "Si", "Si", "Si", "Si", "Si", "Si", "Si", "Si", "Si", "Si", "Si", "Si", "Si", "Si", "Si", "Si", "Si", "Si", "Si", "Si", "Si", "Si", "Si", "Si", "Si", "Si", "Si", "Si", "Si", "Si", "Si", "Si", "Si", "Si", "Si", "Si", "Si", "Si", "Si", "Si", "Si", "Si", "Si", "Si", "Si", "Si", "Si", "Si", "Si", "Si", "Si", "Si", "Si", "Si", "Si", "Si", "Si", "Si", "Si", "Si", "Si", "Si", "Si", "Si", "Si", "Si", "Si", "Si", "Si", "Si", "Si", "Si", "Si", "Si", "Si", "Si", "Si", "Si", "Si", "Si", "Si", "Si", "Si", "Si", "Si", "Si", "Si", "Si", "Si", "Si", "Si", "Si", "Si", "Si", "Si", "Si", "Si", "Si", "Si", "Si", "Si", "Si", "Si", "Si", "Si", "Si", "Si", "Si", "Pt", "Pt", "Pt", "Pt", "Pt", "Pt", "Pt", "Pt", "Si", "Si", "Si", "Si", "Si", "Si", "Pt", "Si", "Si", "Pt", "Pt", "Pt", "Pt", "Pt", "Pt", "Pt", "Pt", "Nb", "Nb", "Nb", "Nb", "Nb", "Nb", "Nb", "Nb", "Pt", "Pt", "Pt", "Pt", "Pt", "Pt", "Pt", "Pt", "Pt", "Pt", "Pt", "Pt", "Pt", "Pt", "Pt", "Pt", "Nb", "Nb", "Nb", "Nb", "Nb", "Nb", "Nb", "Nb", "Pt", "Pt", "Pt", "Pt", "Pt", "Pt", "Pt", "Pt", "Pt", "Pt", "Pt", "Pt", "Pt", "Pt", "Pt", "Pt"], "cartesian_positions_angstrom": [[-1.205, 2.256, -17.763], [-12.982, 1.026, -17.771], [-6.304, 2.762, -17.686], [-8.01, 0.644, -17.604], [-9.64, -1.438, -17.613], [-2.824, 0.143, -17.637], [-11.308, 3.149, -17.615], [-4.587, 4.837, -17.438], [-3.713, 2.432, -16.333], [-10.546, 0.803, -16.238], [-8.898, 2.942, -16.166], [-1.917, 4.445, -16.172], [-5.726, 0.588, -16.127], [-7.118, 4.966, -16.109], [-0.162, 6.492, -16.104], [-12.345, -1.16, -16.102], [-1.726, 1.462, -15.264], [-10.496, -2.213, -15.005], [-5.584, 3.134, -15.028], [-12.783, 1.126, -15.042], [-3.368, -0.191, -14.94], [-9.846, 1.774, -14.194], [-9.031, -0.575, -14.101], [-7.466, 1.938, -13.905], [-0.716, 2.993, -13.851], [-7.436, 4.374, -13.778], [-5.387, 0.707, -13.71], [-11.879, 2.892, -13.734], [-2.429, 4.706, -13.661], [-3.616, 2.42, -13.591], [-5.164, 5.008, -13.51], [-1.174, 0.249, -13.124], [-11.59, -0.959, -13.07], [-9.526, -1.093, -11.681], [-0.073, 2.201, -11.602], [-7.612, 2.186, -11.516], [-11.484, 2.328, -11.462], [-1.998, 5.544, -11.297], [-5.724, -1.149, -11.27], [-3.807, 2.238, -11.274], [-11.478, 0.073, -10.787], [-9.52, 3.381, -10.709], [-13.458, 3.347, -10.687], [-7.684, 0.007, -10.644], [-5.757, 3.295, -10.52], [-1.871, 3.331, -10.526], [-3.856, 0.022, -10.462], [-11.529, -0.012, -8.364], [-9.594, 3.345, -8.324], [-0.008, 6.678, -8.281], [-7.71, -0.013, -8.277], [-5.782, 3.312, -8.189], [-1.889, 3.341, -8.192], [-3.849, 0.001, -8.147], [-11.528, -2.217, -7.508], [-9.625, 1.117, -7.503], [-13.421, 1.123, -7.479], [-7.701, 4.441, -7.454], [-1.909, 1.115, -7.439], [-5.797, 1.094, -7.437], [-3.842, 4.426, -7.439], [-7.693, 4.442, -5.104], [-3.846, 4.442, -5.104], [-5.77, 1.11, -5.104], [0.0, 4.442, -5.104], [-1.923, 1.11, -5.104], [-9.616, 1.11, -5.104], [-11.539, -2.221, -5.104], [-5.77, -1.11, -4.318], [-1.923, 5.552, -4.318], [-3.846, 2.221, -4.318], [-11.539, 2.221, -4.318], [0.0, 2.221, -4.318], [-7.693, 2.221, -4.318], [-9.616, -1.11, -4.318], [-5.77, -1.11, -1.963], [-1.923, 5.552, -1.963], [-3.846, 2.221, -1.963], [-11.539, 2.221, -1.963], [0.0, 2.221, -1.963], [-7.693, 2.221, -1.963], [-9.616, -1.11, -1.963], [-3.846, 0.0, -1.178], [0.0, 6.662, -1.178], [-1.923, 3.331, -1.178], [-9.616, 3.331, -1.178], [-11.539, 0.0, -1.178], [-5.77, 3.331, -1.178], [-7.693, 0.0, -1.178], [-3.846, 0.0, 1.178], [0.0, 6.662, 1.178], [-1.923, 3.331, 1.178], [-9.616, 3.331, 1.178], [-11.539, 0.0, 1.178], [-5.77, 3.331, 1.178], [-7.693, 0.0, 1.178], [-1.923, 1.11, 1.963], [-11.539, -2.221, 1.963], [0.0, 4.442, 1.963], [-7.693, 4.442, 1.963], [-9.616, 1.11, 1.963], [-3.846, 4.442, 1.963], [-5.77, 1.11, 1.963], [-1.923, 1.11, 4.318], [-11.539, -2.221, 4.318], [0.0, 4.442, 4.318], [-7.693, 4.442, 4.318], [-9.616, 1.11, 4.318], [-3.846, 4.442, 4.318], [-5.77, 1.11, 4.318], [0.0, 2.221, 5.104], [-9.616, -1.11, 5.104], [-11.539, 2.221, 5.104], [-5.77, -1.11, 5.104], [-7.693, 2.221, 5.104], [-1.923, 5.552, 5.104], [-3.846, 2.221, 5.104], [-1.928, 5.573, 7.448], [-13.458, -1.099, 7.46], [-11.532, 2.219, 7.458], [-3.875, 2.225, 7.466], [-9.626, -1.117, 7.467], [-7.692, 2.188, 7.473], [-5.796, -1.127, 7.475], [-1.939, 3.35, 8.188], [-3.872, -0.006, 8.233], [-13.453, -3.326, 8.239], [-9.601, 3.32, 8.242], [-11.536, 0.009, 8.28], [-5.797, 3.32, 8.291], [-7.714, -0.033, 8.312], [-1.918, 3.396, 10.516], [-13.417, -3.312, 10.588], [-3.814, 0.016, 10.606], [-9.588, 3.313, 10.595], [-11.53, 0.03, 10.644], [-5.802, 3.328, 10.689], [-7.741, -0.072, 10.699], [-1.872, 1.19, 11.29], [-11.48, -2.215, 11.404], [-0.026, 4.468, 11.414], [-5.82, 1.058, 11.419], [-3.854, 4.421, 11.434], [-9.612, 1.141, 11.53], [-7.732, 4.371, 11.608], [-4.376, -0.077, 13.154], [-6.11, 2.154, 13.485], [-1.909, 1.53, 13.594], [-11.048, -2.458, 13.718], [-0.406, 4.223, 13.745], [-3.723, 4.01, 13.815], [-9.486, 1.499, 13.893], [-7.943, 4.099, 13.981], [-12.969, -1.254, 14.06], [-11.769, 1.903, 14.103], [-9.475, -0.798, 14.17], [-2.176, 5.951, 14.341], [-5.853, 5.049, 14.495], [-4.045, 1.776, 14.831], [-13.432, -3.307, 15.183], [-2.027, 3.536, 15.519], [-7.72, 1.957, 15.648], [-5.842, 0.445, 15.673], [-5.573, 3.332, 16.231], [-8.504, -0.479, 16.302], [-13.335, -0.483, 16.339], [-10.237, 3.982, 16.369], [-3.494, 5.35, 16.381], [-2.18, 1.164, 16.366], [-11.718, 1.682, 16.463], [-0.943, 5.269, 17.703], [-7.829, 3.685, 17.777], [-12.698, -2.675, 17.856], [-9.387, 1.604, 17.857], [-11.001, -0.557, 17.882], [-6.051, -1.022, 17.885], [-4.382, 1.069, 17.925], [-2.713, 3.233, 18.049], [-6.884, 1.338, 19.154], [-8.538, -0.72, 19.17], [-5.232, 3.388, 19.157], [-0.128, 2.984, 19.162], [-10.253, 3.845, 19.228], [-1.78, 0.874, 19.139], [-11.923, 1.735, 19.231], [-3.53, 5.5, 19.218], [-6.014, -0.951, 20.641], [-7.724, 3.634, 20.588], [-4.328, 1.128, 20.66], [-12.774, -2.617, 20.66], [-9.402, 1.543, 20.622], [-0.987, 5.278, 20.599], [-11.082, -0.54, 20.642], [-2.654, 3.194, 20.709], [-5.192, 3.42, 22.029], [-6.861, 1.329, 21.996], [-3.505, 5.502, 22.062], [-11.94, 1.755, 22.037], [-8.547, -0.757, 22.009], [-0.136, 2.994, 22.052], [-10.258, 3.833, 22.04], [-1.804, 0.903, 22.05], [-6.028, -0.962, 23.438], [-7.715, 3.609, 23.369], [-4.335, 1.128, 23.448], [-12.771, -2.616, 23.486], [-9.391, 1.534, 23.38], [-0.983, 5.288, 23.421], [-11.077, -0.539, 23.429], [-2.656, 3.215, 23.481], [-5.193, 3.423, 24.839], [-6.856, 1.313, 24.844], [-3.511, 5.516, 24.887], [-11.938, 1.752, 24.834], [-8.54, -0.775, 24.837], [-0.123, 2.994, 24.928], [-10.248, 3.813, 24.859], [-1.825, 0.948, 24.901]]}, "structure_relaxed_in_r2scan": {"lattice_angstrom": [[0.0, 6.662, 0.0], [-13.463, -3.331, 0.0], [5.315, 2.6, 43.764]], "species": ["Nb", "Nb", "Nb", "Nb", "Nb", "Nb", "Nb", "Nb", "Pt", "Pt", "Pt", "Pt", "Pt", "Pt", "Pt", "Pt", "Si", "Si", "Si", "Si", "Pt", "Si", "Pt", "Pt", "Pt", "Si", "Si", "Pt", "Si", "Pt", "Pt", "Pt", "Pt", "Si", "Si", "Si", "Si", "Si", "Si", "Si", "Si", "Si", "Si", "Si", "Si", "Si", "Si", "Si", "Si", "Si", "Si", "Si", "Si", "Si", "Si", "Si", "Si", "Si", "Si", "Si", "Si", "Si", "Si", "Si", "Si", "Si", "Si", "Si", "Si", "Si", "Si", "Si", "Si", "Si", "Si", "Si", "Si", "Si", "Si", "Si", "Si", "Si", "Si", "Si", "Si", "Si", "Si", "Si", "Si", "Si", "Si", "Si", "Si", "Si", "Si", "Si", "Si", "Si", "Si", "Si", "Si", "Si", "Si", "Si", "Si", "Si", "Si", "Si", "Si", "Si", "Si", "Si", "Si", "Si", "Si", "Si", "Si", "Si", "Si", "Si", "Si", "Si", "Si", "Si", "Si", "Si", "Si", "Si", "Si", "Si", "Si", "Si", "Si", "Si", "Si", "Si", "Si", "Si", "Si", "Si", "Si", "Si", "Si", "Si", "Si", "Pt", "Pt", "Pt", "Pt", "Pt", "Pt", "Pt", "Pt", "Si", "Si", "Si", "Si", "Si", "Si", "Pt", "Si", "Si", "Pt", "Pt", "Pt", "Pt", "Pt", "Pt", "Pt", "Pt", "Nb", "Nb", "Nb", "Nb", "Nb", "Nb", "Nb", "Nb", "Pt", "Pt", "Pt", "Pt", "Pt", "Pt", "Pt", "Pt", "Pt", "Pt", "Pt", "Pt", "Pt", "Pt", "Pt", "Pt", "Nb", "Nb", "Nb", "Nb", "Nb", "Nb", "Nb", "Nb", "Pt", "Pt", "Pt", "Pt", "Pt", "Pt", "Pt", "Pt", "Pt", "Pt", "Pt", "Pt", "Pt", "Pt", "Pt", "Pt"], "cartesian_positions_angstrom": [[-1.254, 2.267, -17.799], [-13.022, 1.018, -17.754], [-6.331, 2.692, -17.692], [-8.026, 0.622, -17.526], [-9.642, -1.455, -17.656], [-2.892, 0.12, -17.627], [-11.341, 3.106, -17.595], [-4.628, 4.78, -17.422], [-3.668, 2.404, -16.319], [-10.551, 0.716, -16.2], [-8.976, 2.941, -16.154], [-1.96, 4.461, -16.162], [-5.697, 0.566, -16.102], [-7.116, 4.929, -16.094], [-0.152, 6.46, -16.039], [-12.556, -1.073, -15.987], [-1.653, 1.529, -15.212], [-10.58, -2.127, -15.068], [-5.55, 3.124, -15.027], [-12.769, 1.155, -14.981], [-3.3, -0.136, -14.876], [-9.804, 1.714, -14.182], [-9.049, -0.64, -14.063], [-7.452, 1.952, -13.905], [-0.773, 3.124, -13.773], [-7.418, 4.369, -13.786], [-5.367, 0.74, -13.712], [-11.805, 2.872, -13.722], [-2.531, 4.732, -13.546], [-3.618, 2.44, -13.597], [-5.186, 5.068, -13.489], [-1.065, 0.335, -13.072], [-11.626, -0.995, -13.101], [-9.527, -1.075, -11.655], [-0.073, 2.272, -11.54], [-7.602, 2.196, -11.497], [-11.446, 2.323, -11.435], [-2.02, 5.556, -11.306], [-5.713, -1.145, -11.24], [-3.811, 2.258, -11.268], [-11.472, 0.057, -10.779], [-9.499, 3.397, -10.702], [-13.434, 3.365, -10.718], [-7.671, 0.006, -10.646], [-5.757, 3.298, -10.506], [-1.888, 3.35, -10.499], [-3.853, 0.049, -10.461], [-11.525, -0.023, -8.35], [-9.589, 3.342, -8.316], [-0.014, 6.672, -8.298], [-7.702, -0.009, -8.275], [-5.787, 3.309, -8.18], [-1.903, 3.344, -8.175], [-3.849, 0.005, -8.147], [-11.53, -2.231, -7.511], [-9.62, 1.112, -7.504], [-13.424, 1.115, -7.487], [-7.702, 4.445, -7.451], [-1.909, 1.112, -7.441], [-5.794, 1.091, -7.434], [-3.851, 4.428, -7.436], [-7.693, 4.442, -5.104], [-3.846, 4.442, -5.104], [-5.77, 1.11, -5.104], [0.0, 4.442, -5.104], [-1.923, 1.11, -5.104], [-9.616, 1.11, -5.104], [-11.539, -2.221, -5.104], [-5.77, -1.11, -4.318], [-1.923, 5.552, -4.318], [-3.846, 2.221, -4.318], [-11.539, 2.221, -4.318], [0.0, 2.221, -4.318], [-7.693, 2.221, -4.318], [-9.616, -1.11, -4.318], [-5.77, -1.11, -1.963], [-1.923, 5.552, -1.963], [-3.846, 2.221, -1.963], [-11.539, 2.221, -1.963], [0.0, 2.221, -1.963], [-7.693, 2.221, -1.963], [-9.616, -1.11, -1.963], [-3.846, 0.0, -1.178], [0.0, 6.662, -1.178], [-1.923, 3.331, -1.178], [-9.616, 3.331, -1.178], [-11.539, 0.0, -1.178], [-5.77, 3.331, -1.178], [-7.693, 0.0, -1.178], [-3.846, 0.0, 1.178], [0.0, 6.662, 1.178], [-1.923, 3.331, 1.178], [-9.616, 3.331, 1.178], [-11.539, 0.0, 1.178], [-5.77, 3.331, 1.178], [-7.693, 0.0, 1.178], [-1.923, 1.11, 1.963], [-11.539, -2.221, 1.963], [0.0, 4.442, 1.963], [-7.693, 4.442, 1.963], [-9.616, 1.11, 1.963], [-3.846, 4.442, 1.963], [-5.77, 1.11, 1.963], [-1.923, 1.11, 4.318], [-11.539, -2.221, 4.318], [0.0, 4.442, 4.318], [-7.693, 4.442, 4.318], [-9.616, 1.11, 4.318], [-3.846, 4.442, 4.318], [-5.77, 1.11, 4.318], [0.0, 2.221, 5.104], [-9.616, -1.11, 5.104], [-11.539, 2.221, 5.104], [-5.77, -1.11, 5.104], [-7.693, 2.221, 5.104], [-1.923, 5.552, 5.104], [-3.846, 2.221, 5.104], [-1.916, 5.569, 7.448], [-13.447, -1.1, 7.465], [-11.52, 2.226, 7.464], [-3.868, 2.23, 7.47], [-9.618, -1.118, 7.469], [-7.69, 2.19, 7.48], [-5.797, -1.132, 7.481], [-1.926, 3.346, 8.189], [-3.863, -0.01, 8.204], [-13.445, -3.329, 8.238], [-9.59, 3.323, 8.26], [-11.525, 0.014, 8.271], [-5.795, 3.312, 8.306], [-7.713, -0.034, 8.309], [-1.896, 3.382, 10.523], [-13.411, -3.32, 10.593], [-3.789, -0.009, 10.564], [-9.559, 3.324, 10.627], [-11.51, 0.037, 10.64], [-5.787, 3.338, 10.722], [-7.73, -0.071, 10.704], [-1.87, 1.168, 11.267], [-11.478, -2.203, 11.362], [0.003, 4.458, 11.408], [-5.778, 1.023, 11.354], [-3.82, 4.425, 11.395], [-9.594, 1.142, 11.514], [-7.706, 4.389, 11.635], [-4.371, -0.086, 13.15], [-6.204, 2.067, 13.411], [-1.923, 1.505, 13.584], [-11.152, -2.414, 13.694], [-0.333, 4.31, 13.764], [-3.722, 4.011, 13.789], [-9.436, 1.43, 13.905], [-7.838, 4.114, 14.053], [-13.045, -1.199, 13.986], [-11.7, 1.93, 14.102], [-9.492, -0.876, 14.168], [-2.161, 5.944, 14.357], [-5.807, 5.156, 14.487], [-4.1, 1.785, 14.752], [-13.435, -3.247, 15.191], [-2.046, 3.488, 15.446], [-7.766, 2.047, 15.612], [-5.916, 0.55, 15.687], [-5.568, 3.402, 16.189], [-8.502, -0.508, 16.274], [-13.357, -0.517, 16.312], [-10.239, 3.957, 16.316], [-3.481, 5.345, 16.375], [-2.22, 1.171, 16.347], [-11.766, 1.677, 16.441], [-0.933, 5.259, 17.694], [-7.816, 3.656, 17.786], [-12.709, -2.669, 17.848], [-9.387, 1.582, 17.802], [-10.996, -0.56, 17.802], [-6.061, -1.0, 17.835], [-4.403, 1.07, 17.906], [-2.718, 3.221, 18.026], [-6.892, 1.345, 19.134], [-8.543, -0.72, 19.133], [-5.249, 3.398, 19.104], [-0.131, 2.972, 19.12], [-10.252, 3.837, 19.182], [-1.782, 0.876, 19.104], [-11.926, 1.722, 19.199], [-3.53, 5.495, 19.186], [-6.022, -0.955, 20.588], [-7.725, 3.628, 20.559], [-4.325, 1.13, 20.61], [-12.782, -2.624, 20.617], [-9.4, 1.536, 20.561], [-0.988, 5.271, 20.543], [-11.085, -0.551, 20.575], [-2.638, 3.18, 20.666], [-5.19, 3.418, 21.967], [-6.857, 1.324, 21.966], [-3.502, 5.491, 22.003], [-11.943, 1.746, 21.965], [-8.556, -0.758, 21.962], [-0.134, 2.984, 22.008], [-10.258, 3.832, 21.974], [-1.803, 0.902, 22.016], [-6.029, -0.963, 23.389], [-7.723, 3.613, 23.327], [-4.335, 1.125, 23.389], [-12.763, -2.624, 23.435], [-9.399, 1.535, 23.315], [-0.979, 5.277, 23.364], [-11.08, -0.537, 23.369], [-2.654, 3.205, 23.446], [-5.213, 3.415, 24.781], [-6.861, 1.307, 24.809], [-3.495, 5.5, 24.813], [-11.954, 1.746, 24.756], [-8.545, -0.76, 24.806], [-0.118, 2.977, 24.865], [-10.247, 3.831, 24.795], [-1.825, 0.933, 24.859]]}}, {"contact_face": "(101)", "contact_strains_percent": [6.0, 1.8], "area_angstrom2": 76.9, "formula": "Nb16Pt41Si88", "electron_barrier_eV": 0.73, "hole_barrier_eV": 0.39, "interface_energy_J_per_m2": -0.04, "depth_of_the_deepest_atom_whose_bonding_differs_from_the_bulks_angstrom": 3.7, "k_mesh": [4, 4, 1], "largest_force_eV_per_angstrom": 0.114, "relaxation_settled": true, "thickest_mixed_layer_angstrom": 2.5, "contact_atoms": 57, "contact_atoms_over_3.6_angstrom_from_the_semiconductors": 22, "structure_from_the_learned_potential": {"lattice_angstrom": [[-7.693, 0.0, 0.0], [1.923, -9.993, 0.0], [-3.679, 3.079, 34.302]], "species": ["Pt", "Pt", "Pt", "Pt", "Nb", "Nb", "Nb", "Nb", "Pt", "Pt", "Pt", "Pt", "Si", "Si", "Pt", "Pt", "Si", "Si", "Si", "Pt", "Pt", "Si", "Si", "Si", "Pt", "Si", "Si", "Si", "Si", "Si", "Si", "Si", "Si", "Si", "Si", "Si", "Si", "Si", "Si", "Si", "Si", "Si", "Si", "Si", "Si", "Si", "Si", "Si", "Si", "Si", "Si", "Si", "Si", "Si", "Si", "Si", "Si", "Si", "Si", "Si", "Si", "Si", "Si", "Si", "Si", "Si", "Si", "Si", "Si", "Si", "Si", "Si", "Si", "Si", "Si", "Si", "Si", "Si", "Si", "Si", "Si", "Si", "Si", "Si", "Si", "Si", "Si", "Si", "Si", "Si", "Si", "Si", "Si", "Si", "Si", "Si", "Si", "Si", "Pt", "Si", "Si", "Pt", "Pt", "Pt", "Si", "Pt", "Si", "Si", "Si", "Pt", "Pt", "Pt", "Si", "Nb", "Nb", "Nb", "Nb", "Pt", "Pt", "Pt", "Pt", "Pt", "Pt", "Pt", "Pt", "Nb", "Nb", "Nb", "Nb", "Pt", "Pt", "Pt", "Pt", "Pt", "Pt", "Pt", "Pt", "Nb", "Nb", "Nb", "Nb", "Pt", "Pt", "Pt", "Pt"], "cartesian_positions_angstrom": [[-3.219, -3.398, -14.53], [-2.293, -8.456, -14.599], [1.116, -5.915, -14.547], [0.103, -1.014, -14.421], [-4.818, -1.241, -13.732], [0.45, -8.718, -13.688], [-0.439, -3.666, -13.701], [-3.88, -6.324, -13.547], [-1.094, -6.387, -12.974], [-4.533, -9.139, -12.78], [-5.417, -3.977, -12.743], [-2.074, -1.508, -12.489], [-2.295, -8.382, -12.256], [-6.299, -6.165, -12.137], [-2.617, -4.202, -12.003], [-6.967, -1.799, -11.727], [-4.133, -2.499, -11.414], [-0.311, -9.476, -11.305], [-2.553, -6.249, -10.902], [-4.6, -7.37, -10.682], [-4.425, -0.297, -10.743], [-1.114, -3.033, -10.579], [-6.415, -3.819, -10.518], [-4.903, -9.808, -10.394], [-0.306, -5.666, -10.399], [0.805, -7.768, -10.198], [-3.951, -6.738, -8.413], [-3.933, -0.032, -8.398], [-1.829, -3.232, -8.307], [-5.71, -3.4, -8.281], [-2.029, -5.512, -7.55], [0.045, -0.004, -8.181], [-0.024, -6.582, -8.156], [-0.051, -8.911, -7.533], [-3.813, -2.203, -7.506], [0.088, -2.237, -7.435], [-3.82, -8.87, -7.412], [-5.742, -5.572, -7.413], [0.0, -2.221, -5.104], [0.0, -8.883, -5.104], [-3.846, -2.221, -5.104], [-3.846, -8.883, -5.104], [-5.77, -5.552, -5.104], [-1.923, -5.552, -5.104], [-5.77, -1.11, -4.318], [-5.77, -7.773, -4.318], [-1.923, -1.11, -4.318], [-1.923, -7.773, -4.318], [-3.846, -4.442, -4.318], [0.0, -4.442, -4.318], [-5.77, -1.11, -1.963], [-5.77, -7.773, -1.963], [-1.923, -1.11, -1.963], [-1.923, -7.773, -1.963], [-3.846, -4.442, -1.963], [0.0, -4.442, -1.963], [-3.846, 0.0, -1.178], [-3.846, -6.662, -1.178], [0.0, 0.0, -1.178], [0.0, -6.662, -1.178], [-1.923, -3.331, -1.178], [-5.77, -3.331, -1.178], [-3.846, 0.0, 1.178], [-3.846, -6.662, 1.178], [0.0, 0.0, 1.178], [0.0, -6.662, 1.178], [-1.923, -3.331, 1.178], [-5.77, -3.331, 1.178], [0.0, -8.883, 1.963], [-1.923, -5.552, 1.963], [-3.846, -8.883, 1.963], [-5.77, -5.552, 1.963], [0.0, -2.221, 1.963], [-3.846, -2.221, 1.963], [0.0, -8.883, 4.318], [-1.923, -5.552, 4.318], [-3.846, -8.883, 4.318], [-5.77, -5.552, 4.318], [0.0, -2.221, 4.318], [-3.846, -2.221, 4.318], [-5.77, -7.773, 5.104], [0.0, -4.442, 5.104], [-1.923, -7.773, 5.104], [-3.846, -4.442, 5.104], [-5.77, -1.11, 5.104], [-1.923, -1.11, 5.104], [-1.909, -7.746, 7.357], [-3.854, -4.44, 7.475], [-0.006, -4.437, 7.43], [-5.831, -1.165, 7.48], [-5.675, -7.814, 7.495], [-1.921, -1.214, 7.65], [0.048, -6.698, 8.057], [-2.039, -9.884, 8.274], [-3.746, -6.645, 8.292], [-5.785, -3.386, 8.347], [-1.931, -3.48, 8.389], [1.914, -9.985, 8.476], [-2.172, -0.126, 10.02], [-3.349, -9.048, 10.092], [-0.316, -6.407, 10.31], [-6.555, -4.398, 10.519], [-1.8, -4.26, 10.638], [-2.956, -6.76, 10.608], [-6.024, -2.09, 10.614], [-7.215, -0.071, 10.856], [-5.195, -6.095, 11.25], [-2.561, -2.221, 11.314], [-1.338, -8.431, 11.495], [-4.376, -0.727, 11.77], [0.965, -7.793, 11.971], [-0.127, -2.621, 12.15], [-3.284, -5.265, 12.586], [-0.462, -5.51, 12.85], [-3.985, -8.244, 12.885], [-5.1, -3.209, 12.881], [-1.556, -0.425, 12.961], [-6.502, -0.803, 13.683], [-2.271, -3.362, 13.653], [-5.495, -5.952, 13.774], [-1.219, -8.392, 13.818], [-2.722, -6.255, 14.66], [-3.75, -1.198, 14.506], [1.596, -8.666, 14.621], [0.598, -3.746, 14.592], [-0.966, -1.472, 15.501], [-0.021, -6.468, 15.516], [-4.36, -3.958, 15.456], [-3.374, -8.952, 15.512], [-0.64, -9.25, 16.353], [-1.604, -4.212, 16.329], [-5.933, -1.713, 16.272], [-4.954, -6.732, 16.408], [-2.192, -7.034, 17.274], [-3.164, -2.011, 17.16], [-5.556, -9.512, 17.203], [-6.537, -4.516, 17.171], [-0.392, -2.269, 18.059], [0.507, -7.295, 18.043], [-3.776, -4.751, 18.028], [-2.823, -9.792, 18.042], [-0.058, -10.034, 18.956], [-1.048, -5.024, 18.958], [-5.412, -2.506, 18.863], [-4.386, -7.56, 19.06]]}, "structure_relaxed_in_r2scan": {"lattice_angstrom": [[-7.693, 0.0, 0.0], [1.923, -9.993, 0.0], [-3.648, 3.072, 34.268]], "species": ["Pt", "Pt", "Pt", "Pt", "Nb", "Nb", "Nb", "Nb", "Pt", "Pt", "Pt", "Pt", "Si", "Si", "Pt", "Pt", "Si", "Si", "Si", "Pt", "Pt", "Si", "Si", "Si", "Pt", "Si", "Si", "Si", "Si", "Si", "Si", "Si", "Si", "Si", "Si", "Si", "Si", "Si", "Si", "Si", "Si", "Si", "Si", "Si", "Si", "Si", "Si", "Si", "Si", "Si", "Si", "Si", "Si", "Si", "Si", "Si", "Si", "Si", "Si", "Si", "Si", "Si", "Si", "Si", "Si", "Si", "Si", "Si", "Si", "Si", "Si", "Si", "Si", "Si", "Si", "Si", "Si", "Si", "Si", "Si", "Si", "Si", "Si", "Si", "Si", "Si", "Si", "Si", "Si", "Si", "Si", "Si", "Si", "Si", "Si", "Si", "Si", "Si", "Pt", "Si", "Si", "Pt", "Pt", "Pt", "Si", "Pt", "Si", "Si", "Si", "Pt", "Pt", "Pt", "Si", "Nb", "Nb", "Nb", "Nb", "Pt", "Pt", "Pt", "Pt", "Pt", "Pt", "Pt", "Pt", "Nb", "Nb", "Nb", "Nb", "Pt", "Pt", "Pt", "Pt", "Pt", "Pt", "Pt", "Pt", "Nb", "Nb", "Nb", "Nb", "Pt", "Pt", "Pt", "Pt"], "cartesian_positions_angstrom": [[-3.251, -3.426, -14.53], [-2.311, -8.462, -14.631], [1.122, -5.894, -14.537], [0.083, -1.065, -14.425], [-4.852, -1.272, -13.744], [0.473, -8.785, -13.68], [-0.423, -3.671, -13.669], [-3.86, -6.321, -13.548], [-1.058, -6.459, -12.991], [-4.569, -9.17, -12.805], [-5.406, -3.973, -12.705], [-2.042, -1.514, -12.49], [-2.32, -8.431, -12.304], [-6.284, -6.166, -12.163], [-2.602, -4.226, -12.006], [-6.965, -1.772, -11.66], [-4.085, -2.461, -11.461], [-0.351, -9.473, -11.296], [-2.559, -6.297, -10.983], [-4.61, -7.374, -10.658], [-4.456, -0.298, -10.703], [-1.12, -3.006, -10.577], [-6.433, -3.796, -10.499], [-4.896, -9.781, -10.355], [-0.336, -5.639, -10.434], [0.786, -7.747, -10.246], [-3.956, -6.741, -8.388], [-3.929, -0.025, -8.382], [-1.843, -3.228, -8.307], [-5.71, -3.39, -8.269], [-2.046, -5.508, -7.541], [0.045, -0.018, -8.153], [-0.033, -6.544, -8.182], [-0.049, -8.892, -7.549], [-3.813, -2.194, -7.501], [0.078, -2.245, -7.425], [-3.814, -8.868, -7.404], [-5.746, -5.566, -7.419], [0.0, -2.221, -5.104], [0.0, -8.883, -5.104], [-3.846, -2.221, -5.104], [-3.846, -8.883, -5.104], [-5.77, -5.552, -5.104], [-1.923, -5.552, -5.104], [-5.77, -1.11, -4.318], [-5.77, -7.773, -4.318], [-1.923, -1.11, -4.318], [-1.923, -7.773, -4.318], [-3.846, -4.442, -4.318], [0.0, -4.442, -4.318], [-5.77, -1.11, -1.963], [-5.77, -7.773, -1.963], [-1.923, -1.11, -1.963], [-1.923, -7.773, -1.963], [-3.846, -4.442, -1.963], [0.0, -4.442, -1.963], [-3.846, 0.0, -1.178], [-3.846, -6.662, -1.178], [0.0, 0.0, -1.178], [0.0, -6.662, -1.178], [-1.923, -3.331, -1.178], [-5.77, -3.331, -1.178], [-3.846, 0.0, 1.178], [-3.846, -6.662, 1.178], [0.0, 0.0, 1.178], [0.0, -6.662, 1.178], [-1.923, -3.331, 1.178], [-5.77, -3.331, 1.178], [0.0, -8.883, 1.963], [-1.923, -5.552, 1.963], [-3.846, -8.883, 1.963], [-5.77, -5.552, 1.963], [0.0, -2.221, 1.963], [-3.846, -2.221, 1.963], [0.0, -8.883, 4.318], [-1.923, -5.552, 4.318], [-3.846, -8.883, 4.318], [-5.77, -5.552, 4.318], [0.0, -2.221, 4.318], [-3.846, -2.221, 4.318], [-5.77, -7.773, 5.104], [0.0, -4.442, 5.104], [-1.923, -7.773, 5.104], [-3.846, -4.442, 5.104], [-5.77, -1.11, 5.104], [-1.923, -1.11, 5.104], [-1.908, -7.746, 7.359], [-3.855, -4.435, 7.481], [-0.012, -4.425, 7.438], [-5.809, -1.156, 7.467], [-5.67, -7.819, 7.503], [-1.914, -1.193, 7.648], [0.049, -6.69, 8.051], [-2.021, -9.889, 8.28], [-3.746, -6.64, 8.289], [-5.777, -3.372, 8.354], [-1.938, -3.462, 8.404], [1.942, -10.001, 8.452], [-2.147, -0.129, 10.087], [-3.359, -9.042, 10.084], [-0.409, -6.402, 10.287], [-6.573, -4.45, 10.542], [-1.828, -4.252, 10.654], [-2.962, -6.751, 10.612], [-6.006, -2.139, 10.589], [-7.212, -0.115, 10.844], [-5.186, -6.117, 11.265], [-2.57, -2.208, 11.286], [-1.375, -8.446, 11.512], [-4.398, -0.747, 11.729], [0.903, -7.764, 11.941], [-0.111, -2.628, 12.147], [-3.289, -5.292, 12.621], [-0.504, -5.496, 12.894], [-4.006, -8.285, 12.873], [-5.089, -3.198, 12.89], [-1.541, -0.423, 12.951], [-6.506, -0.806, 13.694], [-2.282, -3.335, 13.625], [-5.491, -5.963, 13.753], [-1.233, -8.402, 13.825], [-2.714, -6.266, 14.686], [-3.748, -1.186, 14.525], [1.583, -8.658, 14.635], [0.609, -3.766, 14.594], [-0.982, -1.49, 15.472], [-0.017, -6.475, 15.498], [-4.352, -3.964, 15.457], [-3.386, -8.931, 15.498], [-0.645, -9.257, 16.357], [-1.613, -4.214, 16.303], [-5.937, -1.723, 16.27], [-4.949, -6.725, 16.405], [-2.18, -7.055, 17.278], [-3.152, -2.031, 17.137], [-5.562, -9.531, 17.179], [-6.531, -4.515, 17.128], [-0.375, -2.278, 18.025], [0.519, -7.296, 18.033], [-3.758, -4.746, 18.05], [-2.833, -9.829, 18.02], [-0.05, -10.067, 18.926], [-1.019, -5.006, 18.896], [-5.397, -2.51, 18.831], [-4.375, -7.594, 19.037]]}}], "notes_on_the_results": {"notes": ["at hole barriers under 0.25 eV the Fermi level is inside r²SCAN's own valence band, whose holes may hold the barrier up", "in all of its cells the two crystals have mixed, so the interface isn't abrupt: the barrier there is that of the mixed layer found, and not of the contact's own crystal and face, and the interface energy includes the heat of that reaction, as far as this thin cell and short search let it go", "the search could add or remove atoms at the chemical potentials given, as if from a reservoir, and the interface energy includes what that gained; had the two crystals been their only source, with pure elements left over, the same cells would give 0.51 J/m², or less if those elements reacted in turn"]}, "run_times": ["structure search with the learned potential PET-MAD, 8 runs (100 to 243 atoms): 552 to 1,555 s each on 16 vCPUs (AMD EPYC).", "r²SCAN relaxation in our DFT code, 4 runs (100 to 218 atoms): 80 to 472 s each on 16 vCPUs (AMD EPYC, Intel Xeon).", "r²SCAN single point in our DFT code (104 atoms): 297 s on 16 vCPUs (Intel Xeon).", "r²SCAN single point in our DFT code, 3 runs (100 to 218 atoms): 70 to 419 s each on 16 vCPUs (AMD EPYC, Intel Xeon)."]}